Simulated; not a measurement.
{"formula": "LaSn3S6", "space_group": "P2_1/m", "property": "surface energy and work function", "of": {"face": "(1 0 -1)", "termination": "2 S, with Sn at 0.41 Å beneath it as cut"}, "method": {"name": "r²SCAN+rVV10 on a slab", "program": "dft", "known_error": "In our r²SCAN tests, work functions were 0.2 eV too low on average and up to 0.7 (37 faces of 16 crystals), and five elements' mean surface energies within 21% of measurement; compounds' are untested."}, "notes": ["The surface stress is rough: in our test on one face of a metal, it went from 0.8 to 1.9 N/m with the mesh and the thickness.", "The cut breaks 8.2 Sn–S (2.85 Å) and 4.1 La–S (3.47 Å) bonds per nm², for the two new faces together.", "The slab is bare and stoichiometric. A learned potential (PET-OMat) chose its cut and starting positions, from which r²SCAN+rVV10 relaxed it. A reconstruction may have been missed, and no other thickness was tried.", "The values leave out spin–orbit coupling."], "caution": "Some of these results are doubtful; see the notes after them.", "values": {"surface_energy_J_per_m2": 0.31, "work_function_eV": 5.0, "tensile_surface_stress_averaged_over_directions_N_per_m": 0.7, "outer_atoms_move_out_from_slab_middle_A": {"S": {"least": -0.3, "greatest": 0.05}}}, "structure": {"cell": {"a": 11.379, "b": 3.951, "c": 11.725, "beta": 114.98}, "sites": [["La", "2e", 0.1522, 0.25, 0.4169], ["Sn", "2e", 0.216, 0.25, 0.7701], ["Sn", "2e", 0.4737, 0.25, 0.3412], ["Sn", "2e", 0.8711, 0.25, 0.9883], ["S", "2e", 0.2397, 0.25, 0.1673], ["S", "2e", 0.4075, 0.25, 0.7073], ["S", "2e", 0.6491, 0.25, 0.5713], ["S", "2e", 0.6905, 0.25, 0.0732], ["S", "2e", 0.8801, 0.25, 0.4068], ["S", "2e", 0.9982, 0.25, 0.7707]], "relaxed_in": "r²SCAN+rVV10", "starting_structure": "a calculated one from the Alexandria database", "slab": {"atoms": 80, "thickness_A": 19.5, "surface_cell": {"a": 7.9, "b": 12.42, "gamma": 90.0}}}, "ground_state": {"method": "r²SCAN+rVV10", "program": "dft", "energy_above_hull_meV_per_atom": 89, "magnetic_order": "none"}, "notes_on_the_results": {"notes": ["Relaxing doubles the face's cell.", "The atoms of so soft a crystal can stay where the learned potential left them, with forces under the limit, so the outer atoms' moves are unsure."]}, "run_times": {"this_property": ["The learned potential PET-OMat, first guess at the structure, which DFT may not use (20 atoms): 13 s on 4 vCPUs (Intel Xeon).", "The learned potential PET-OMat, screening and relaxations of candidate slabs, 3 runs (at most 112 atoms): from 57 s (1 face) to 6.2 min (13 faces) on 16 vCPUs, summing to 8.6 min.", "r²SCAN+rVV10 relaxation in a fixed cell, 3 runs (cell with vacuum): from 45 s (20 atoms, 40 k-points, 7 steps) to 4.2 min (80 atoms, 15 k-points, 9 steps) on 16 vCPUs (Intel Xeon), summing to 8.8 min.", "r²SCAN+rVV10 single point, 6 runs: from 15 s (20 atoms, 70 k-points, cell with vacuum) to 3.1 min (80 atoms, 35 k-points, cell with vacuum) on 16 vCPUs, summing to 6.4 min.", "Together these used 6.3 vCPU-hours.", "These runs were for 3 cuts of its faces together."]}}